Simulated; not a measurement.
{"formula": "Y3MgRh4", "space_group": "R-3m", "property": "phonon-limited electrical resistivity", "method": {"name": "Harmonic phonons and their coupling to the electrons by linear response in r²SCAN, without spin–orbit coupling, and then the Boltzmann equation, whose result our own script scales to the converged plasma energy", "program": "dft", "known_error": "In our tests it gave 0.35 to 1.6 times the measured resistivities of 37 compounds, and typically 0.85 times."}, "notes": ["The mesh of phonons stands for a supercell 13 Å wide. The electrons' smearing of 0.4 eV, with which the phonons were calculated, can hide a weak charge-density wave. For the sums over the Fermi surface, the phonons and their coupling were interpolated onto a much denser mesh.", "The resistivity that is given without an axis is the inverse of the conductivity's mean over directions, the mean free path is a mean too, and the plasma energy a root mean square.", "In our tests on 20 superconductors, λ in r²SCAN was typically 1.5 times the value inferred from experiment."], "values": {"resistivity_300K_microohm_cm": 6.0, "resistivity_by_axis_300K_microohm_cm": {"a": 6.1, "c": 5.7}, "resistivity_rise_300K_percent_per_K": 0.35, "resistivity_77K_microohm_cm": 1.1, "resistivity_of_8nm_wire_along_best_of_three_axes_300K_microohm_cm": 27, "current_weighted_mean_free_path_300K_nm": 27, "drude_lifetime_300K_fs": 33, "electronic_thermal_conductivity_by_wiedemann_franz_300K_W_per_m_K": 120, "plasma_energy_eV": 5.0, "plasma_energy_by_axis_eV": {"a": 4.9, "c": 5.1}, "root_mean_square_fermi_speed_1e6_m_per_s": 0.73, "states_of_both_spins_at_fermi_level_per_eV_per_atom": 0.34, "electron_phonon_coupling_lambda": 0.14, "transport_electron_phonon_coupling": 0.13, "phonon_energy_below_which_half_of_the_transport_coupling_lies_meV": 14, "phonon_energy_below_which_half_of_the_resistivity_at_77K_lies_meV": 12}, "structure": {"cell": {"a": 4.734, "c": 23.117}, "sites": [["Y", "3a", 0, 0, 0], ["Y", "6c", 0, 0, 0.2444], ["Mg", "3b", 0, 0, 0.5], ["Rh", "6c", 0, 0, 0.1246], ["Rh", "6c", 0, 0, 0.3764]], "relaxed_in": "r²SCAN", "starting_structure": "a calculated one from the Alexandria database"}, "ground_state": {"method": "r²SCAN", "program": "dft", "energy_above_hull_meV_per_atom": 0, "magnetic_order": "none"}, "notes_on_the_results": {"notes": ["In μΩ cm, the resistivity is 1207 times the transport coupling, λ_tr, over the square of the plasma energy in eV, times 0.97 for how fully 300 K excites the phonons, and times 0.96 for the rest: the current favours the states that scatter least, and the bands change within kT of the Fermi level. The rise with temperature and the value at 77 K are by Ziman's formula, which at 77 K lay 10 to 80% above the full Boltzmann equation in our tests.", "The wire is a square one along a, the best of three directions at right angles, whose walls scatter every electron diffusely. Wires in other directions may differ: in our two tests on cubic metals, they gave up to 7% more in NiAl, and about twice as much in ReO₃.", "The mean free path isn't scaled to the converged plasma energy, and its convergence with the mesh for the Fermi surface wasn't checked. With an eighth of the points on the mesh for the Fermi surface, the resistivity comes out 4% higher, and changes by up to 5% along single directions, and the wire's differs by 1%. The full mesh's density of states is within 3% of the converged one. The phonons' own mesh wasn't refined. At q = (0, 0, 1.5) and q = (0.5, 0, 0.5) in the reciprocal axes of the cell that is given, where a distortion would double the primitive cell, the phonons are merely interpolated, so an instability there could be missed."]}, "run_times": {"this_property": ["r²SCAN single point, 2 runs (8 atoms): 4 s (64 k-points) and 19 s (784 k-points) on 4 vCPUs.", "r²SCAN relaxation (8 atoms, 256 k-points, 3 steps): 8 s on 4 vCPUs (AMD EPYC 9R45).", "r²SCAN DFPT electron–phonon coupling with its ground state, Boltzmann resistivity and Eliashberg equations (8 atoms, 128 k-points, 16-point q-mesh, 3,456-point fine k- and q-mesh): 8.1 min on 60 vCPUs (Intel Xeon).", "Together these used 8.2 vCPU-hours."]}}